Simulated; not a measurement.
{"formula": "Ba6ZnRu2O12", "space_group": "C2/m", "property": "magnetic ordering temperature, exchange couplings and magnons", "method": {"name": "r²SCAN linear response, with a classical Monte Carlo", "program": "The DFT code and UppASD 6.0.2", "known_error": "On insulators it came within a fifth of the measured ordering temperature for 10 of 16 in our first test, but within a quarter for only 3 of 11 in a second, where it gave 0.5 to 5 times the measured one."}, "notes": ["These values belong to the calculated collinear order, which may well not be the real one, and another order would have others.", "The spins are turned slightly, with all the electrons free to relax, and the energy is mapped on E = −Σ J e·e over pairs of unit vectors, so a positive J favours parallel spins.", "The response is on a k-mesh of 60 points, with 222 empty bands and a smearing of 0.05 eV.", "Moments on 4d and 5d elements, here Ru, often shrink when they're turned far, which this model leaves out. Of the insulators on which we first tested this response against measurement, only one had such spins.", "The Curie–Weiss temperature is much rougher than an ordering temperature, and can have the wrong sign where couplings compete.", "A coupling's neighbours are the number of such pairs that an atom of its first site has, on average.", "With the same couplings, quantum spins S would have mean-field and Curie–Weiss temperatures (S + 1)/S times as large as these classical ones.", "An element's sites are numbered as they come in the structure.", "The remaining notes are on the crystal's structure and ground state.", "r²SCAN can choose the wrong magnetic order, or give one to a crystal that really has none."], "caution": "Some of these results are doubtful; see the notes after them.", "structure": {"cell": {"a": 17.32, "b": 5.772, "c": 7.17, "beta": 113.69}, "sites": [["Ba", "4i", 0.1146, 0, 0.7084], ["Ba", "4i", 0.2102, 0, 0.2874], ["Ba", "4i", 0.4523, 0, 0.7168], ["Zn", "2a", 0, 0, 0], ["Ru", "4i", 0.3319, 0, 0.0011], ["O", "4e", 0.25, 0.25, 0], ["O", "4i", 0.0513, 0, 0.3056], ["O", "4i", 0.2804, 0, 0.6978], ["O", "4i", 0.3807, 0, 0.304], ["O", "8j", 0.0904, 0.2678, 0.9992]], "relaxed_in": "r²SCAN", "starting_structure": "a guess, made by putting other elements into another crystal's structure, and relaxing or resizing it with learned potentials"}, "values": {"neel_temperature_K": 58, "mean_field_temperature_K": 295, "curie_weiss_temperature_K": -311, "model_keeps_the_order": true, "magnon_bandwidth_meV": null, "mean_spins_with_what_they_induce_μB": {"Ru": 2.8}, "chief_couplings": [{"pair": "Ru–Ru", "distance_Å": 4.04, "neighbours": 2, "spins": "opposed", "J_meV": -38.0}, {"pair": "Ru–Ru", "distance_Å": 5.77, "neighbours": 2, "spins": "parallel", "J_meV": -1.0}, {"pair": "Ru–Ru", "distance_Å": 5.83, "neighbours": 1, "spins": "opposed", "J_meV": -1.8}, {"pair": "Ru–Ru", "distance_Å": 7.18, "neighbours": 1, "spins": "opposed", "J_meV": 0.16}, {"pair": "Ru–Ru", "distance_Å": 7.18, "neighbours": 4, "spins": "half opposed", "J_meV": -0.06}]}, "ground_state": {"method": "r²SCAN", "program": "dft", "energy_above_hull_meV_per_atom": 0, "magnetic_order": "antiferromagnetic"}, "notes_on_the_results": {"notes": ["In this calculation it is an insulator. The moments on O3 (0.11 μB), O4 (0.12 μB) and O5 (0.16 μB) count as induced, and not as spins.", "All of one atom's couplings add up to: Ru +75.9 meV. In such a sum each counts as positive where it favours this order. The model fades them out between 7 and 14 Å, and each sum is of the faded ones, though the chief couplings are given whole. In the model, parallel spins lie 78 meV per spin above this order, with the structure held.", "Cooled in UppASD, the model ends in another collinear order, 0.19 meV per spin below this order. That gain is only 0.5% of the cooled state's energy. In that state the Ru–Ru pairs at 7.18 Å that are opposed in this order have a mean cosine of +1.00, and the Ru–Ru pairs at 7.18 Å that are parallel in this order have a mean cosine of −1.00. It differs only in how its layers are stacked, so it counts as the same.", "In one direction its order has next to no stiffness, since its layers or chains are hardly coupled or since couplings cancel, and a lone layer or chain of such spins never quite orders. So the Monte Carlo's figure is only an estimate: the temperature at which the order spreads across the finite sample that was simulated, or across one of its layers. Whether and where the real crystal orders would depend on its anisotropy and on quantum fluctuations, which are left out.", "Since this order isn't stable in the model, it has no magnons.", "The remaining notes are on the crystal's structure and ground state.", "Without a U, the gap in r²SCAN of a compound with moments on an open d shell can be several times too narrow.", "The ground state leaves out spin–orbit coupling, which is strong on Ru, and can change or remove the moments, and with them the order and any gap."]}, "run_times": {"this_property": ["r²SCAN single point (21 atoms, 48 k-points, spin-polarised, light settings): 18 s on 16 vCPUs (AMD EPYC).", "r²SCAN single point with exchange couplings (21 atoms, 60 k-points, spin-polarised): 4.7 min on 16 vCPUs (AMD EPYC).", "UppASD, classical Heisenberg Monte Carlo temperature scan with the model's ground state (2 spins and 74 couplings per cell, supercells of some thousands of spins): 29 s on 16 vCPUs (Intel Xeon).", "Together these used 88 vCPU-minutes."]}}